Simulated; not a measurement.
{"formula": "RbDyS2", "space_group": "R-3m", "property": "point defect", "of": {"defect": "S vacancy"}, "method": {"name": "DD-RSH-CAM supercell at one k-point, with the atoms held where r²SCAN+rVV10 left them after a search in PBEsol, and corrected for its size", "program": "VASP 6.6.1, with our DFT code for the band gap and the permittivities, and pydefect 0.10.1 for the correction", "known_error": "Seven anion vacancies' levels were 0.2 eV from measured ones on average."}, "notes": ["Charges from +2 to 0 were calculated, in a supercell of 48 atoms whose images lie 11.3 Å apart. There, at one mean-value k-point, away from Γ, VASP relaxed six defect structures with PBEsol, and then, with r²SCAN+rVV10, the best at each charge that the defect held. A relaxation stops, often at its first step in the second functional, once it is predicted to gain under 4 meV more in the first or 8 meV in the second, and that gain is counted. One that runs out of steps may have up to 50 meV left. The size correction (after Kumagai and Oba) uses a static permittivity of 7.3 to 13.0 by axis.", "The remaining notes are on the crystal's structure and ground state.", "Dy is calculated as trivalent, with its 4f electrons held in the core, so their moment and levels are left out. Its PAW file is pslibrary's, regenerated with an added f projector that was set by agreement with VASP.", "The gap in r²SCAN+rVV10 is usually too narrow, but the 4f levels that are left out, above all Pr's and Tb's, can really lie inside a wide gap, and make the real one narrower still."], "caution": "Some of these results are doubtful; see the notes after them.", "structure": {"cell": {"a": 4.036, "c": 22.828}, "sites": [["Rb", "3a", 0, 0, 0], ["Dy", "3b", 0, 0, 0.5], ["S", "6c", 0, 0, 0.2312]], "relaxed_in": "r²SCAN+rVV10", "starting_structure": "a measured one from the Crystallography Open Database"}, "values": {"host_band_gap_eV": 3.95, "stable_charges": [2, 1, 0], "further_charges_may_be_stable": true, "transition_levels": [{"charges": "+2/+1", "above_valence_band_eV": 2.45, "below_conduction_band_eV": 1.49}, {"charges": "+1/0", "above_valence_band_eV": 3.4, "below_conduction_band_eV": 0.55}]}, "ground_state": {"method": "r²SCAN+rVV10", "program": "our DFT code", "energy_above_hull_meV_per_atom": 0, "magnetic_order_without_4f_moments": "none"}, "notes_on_the_results": {"notes": ["VASP then ran DD-RSH-CAM on three of the defect's structures and on the perfect cell, with the atoms held. Those are the states that were stable in r²SCAN or might become so, and the hybrid hasn't tested any other charge. The valence-band top is the perfect cell's highest level, moved by r²SCAN's step from its k-point to the true top, and the gap of 3.9 eV is DD-RSH-CAM's by our DFT code. The 4f electrons of Dy are held in the core, so any band edge, level or trapping that they would bring is left out. DD-RSH-CAM's share of exact exchange falls from 100% at short range to 22% at long range, which is the inverse of the crystal's electronic permittivity, and is half way between at 0.4 Å.", "As the Fermi level rises through the gap, the defect's charge goes from +2 to +1, then 0. (+2/+1) lies 2.45 eV above the valence-band top and 1.49 eV below the conduction-band bottom. (+1/0) lies 3.40 eV above the valence-band top and 0.55 eV below the conduction-band bottom. No negative state was found to be stable in the gap.", "Counting from the valence-band top, the study from r²SCAN+rVV10's energies, in HSE06's gap of 3.2 eV, has (+2/+1) at 1.77 eV; (+1/0) at 2.84 eV. That puts (+2/+1) 1.43 eV and (+1/0) 0.36 eV below HSE06's conduction-band bottom.", "At a charge of +2, its 3 nearest Dy (at first 2.76 Å away) move about 0.3 Å outwards, and its 3 nearest Rb (at first 3.30 Å away) move about 0.1 Å outwards. At a charge of +1, with one unpaired electron and 66% of the atoms' spin on three Dy, its 3 nearest Dy (at first 2.76 Å away) move about 0.1 Å outwards, and its 3 nearest Rb (at first 3.30 Å away) move by under 0.05 Å on average. At a charge of 0, its 3 nearest Dy (at first 2.76 Å away) move by under 0.05 Å on average, and its 3 nearest Rb (at first 3.30 Å away) move about 0.05 Å inwards.", "No run was made at a negative charge, since the search stops where PBEsol shows no level of the defect's own for more electrons, so such a state isn't ruled out."]}, "run_times": {"this_property": ["Our DFT code, r²SCAN DFPT permittivity and Born charges with their ground state (4 atoms, 100 k-points, 240-point k-mesh for the field's response in a reduced basis, 1,400-point k-mesh for the sum of the electric susceptibility): 2.0 min on 4 vCPUs (AMD EPYC).", "Our DFT code, RPA@r²SCAN dielectric matrix at one q-point with its ground state (4 atoms, 4 k-points, 964 empty bands, 150 eV screening cutoff): 6 s on 16 vCPUs (AMD EPYC).", "Our DFT code, DD-RSH-CAM single point (4 atoms, 100 k-points): 14 s on 16 vCPUs (AMD EPYC).", "Our DFT code, r²SCAN single point, 2 runs (4 atoms): 5 s (100 k-points) and 6 s (432 k-points) on 4 vCPUs (AMD EPYC).", "Our DFT code, r²SCAN single point with band energies, 3 runs (4 atoms): from 5 s (100 k-points, bands at 8 k-points) to 6 s (196 k-points, bands at 4 k-points) on 4 vCPUs (AMD EPYC), summing to 17 s.", "Our DFT code, HSE06 single point (4 atoms, 100 k-points): 11 s on 16 vCPUs (AMD EPYC).", "Our DFT code, r²SCAN DFPT Γ-point phonons, permittivity and Born charges with their ground state (4 atoms, 100 k-points, 240-point k-mesh for the field's response in a reduced basis, 1,400-point k-mesh for the sum of the electric susceptibility): 2.7 min on 4 vCPUs (AMD EPYC).", "pydefect, finite-size charge corrections, 8 runs: 2 to 3 s each on 4 vCPUs (AMD EPYC), summing to 18 s.", "Its runs, timed or not, include those on the perfect crystal, and the semilocal search for the defect's structures."]}}